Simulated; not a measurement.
{"formula": "LaPdAl", "space_group": "Pnma", "property": "Bader charges", "method": {"name": "r²SCAN, with Bader's analysis of the density", "program": "our DFT code", "known_error": "In our tests on over 100 crystals, our DFT code's and VASP's mean charges of an element differed by 0.01 e in the median, and by about 0.3 e at most, in perchlorates, where our DFT code's match a calculation with all the electrons."}, "notes": ["A Bader charge is not an oxidation state: in a salt it's usually smaller, and in an alloy it also counts how the atoms share the space.", "Our own script averages the atoms' charges, and gives any maximum of the density on a bond between two like atoms of a non-metal or metalloid to those atoms.", "Electrons between the atoms, as in an electride, count as an atom's unless the density has a maximum there."], "structure": {"cell": {"a": 7.286, "b": 4.616, "c": 7.846}, "sites": [["La", "4c", 0.0452, 0.25, 0.1719], ["Pd", "4c", 0.2853, 0.25, 0.8805], ["Al", "4c", 0.1358, 0.25, 0.5645]], "relaxed_in": "r²SCAN", "starting_structure": "a calculated one from the Open Quantum Materials Database"}, "values": {"mean_charges_e": {"La": 1.34, "Pd": -2.01, "Al": 0.68}, "mean_basin_volumes_Å3": {"La": 22.6, "Pd": 28.3, "Al": 15.0}}, "ground_state": {"method": "r²SCAN", "program": "our DFT code", "energy_above_hull_meV_per_atom": 0, "magnetic_order": "none"}, "run_times": {"this_property": ["Our DFT code, r²SCAN single point with Bader charges (12 atoms, 320 k-points): 47 s on 4 vCPUs (AMD EPYC)."]}}